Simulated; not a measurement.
{"formula": "BeB2C2", "space_group": "Pmmn", "property": "lattice thermal conductivity", "of": {"temperature_K": 600}, "method": {"name": "the phonons' Boltzmann equation with three-phonon, four-phonon and isotope scattering, and wave-like tunnelling between branches, on forces from r²SCAN", "program": "The DFT code, phono3py 4.13 and FourPhonon 1.3, with our own scripts for the force constants", "known_error": "In our test of r²SCAN near 300 K on 44 crystals that are bonded in three dimensions, it lay typically 13% above single crystals' measured values and 50% above polycrystals', and one in ten was off by a factor of 2."}, "notes": ["The conductivity is a mean over directions, for the perfect lattice as it is at 0 K, whether or not that survives to this temperature.", "The force constants were fitted to the forces in 70 randomly displaced supercells, with Born charges found by perturbation theory with r²SCAN.", "The strongest bonds set the cubic forces' share, which says little of a loosely held atom.", "The carriers' medians are weighted by the heat that each mode carries, and that of the free path needn't be the product of the other two. These medians follow whichever modes still carry the heat, so more scattering can raise them.", "The carriers' speed along a direction is only its part that way, and the figures that name no direction are of the mean.", "Branches are counted from the lowest at each wavevector.", "The phonons' mesh has 343 wavevectors, and a listed mode's share of the heat is that of all its equivalent wavevectors together. The modes nearest Γ also stand for the longer waves that the mesh misses, so their shares, and those of the lowest frequencies, depend on the mesh.", "Tunnelling between branches is in the conductivity, and is left out of the shares of the heat and of the medians.", "The crystal is taken as perfectly ordered, and any mixing of its elements on one kind of site, as in a solid solution, would usually lower the conductivity, and greatly if their masses differ widely.", "An element's sites are numbered in the order in which the structure lists them.", "Wavevectors q are in the reciprocal axes of the conventional cell."], "caution": "The crystal's structure or ground state is in some doubt; see the notes after the results.", "values": {"conductivity_W_per_m_K": 50, "conductivity_by_axis_W_per_m_K": {"a": 68, "b": 15, "c": 66}, "isotopically_pure_conductivity_W_per_m_K": 52, "conductivity_in_100_nm_grains_W_per_m_K": 33, "conductivity_by_axis_within_one_100_nm_grain_W_per_m_K": {"a": 46, "b": 9.5, "c": 44}, "frequency_below_which_heat_is_carried_in_100_nm_grains_cm-1": {"50%": 272, "90%": 736}, "percent_of_heat_by_the_lowest_three_branches_in_100_nm_grains": 38, "lattice_thermal_diffusivity_mm2_per_s": 12, "isochoric_heat_capacity_MJ_per_m3_K": 4.07, "heat_carriers": {"median_free_path_nm": 46, "median_speed_km_per_s": 8.9, "median_lifetime_ps": 4.6, "percent_of_heat_capacity_that_carries_half_the_heat": 1.6}, "heat_carriers_along_the_best_direction": {"median_speed_km_per_s": 8.0, "median_lifetime_ps": 4.3, "percent_of_heat_capacity_that_carries_half_the_heat": 0.98}, "heat_carriers_along_the_worst_direction": {"median_speed_km_per_s": 5.1, "median_lifetime_ps": 6.8, "percent_of_heat_capacity_that_carries_half_the_heat": 0.28}, "frequency_below_which_heat_is_carried_cm-1": {"50%": 235, "90%": 639}, "percent_of_heat_by_frequency_cm-1": {"0 to 200": 38, "200 to 300": 32, "300 to 400": 10, "400 to 500": 2, "500 to 600": 6, "600 to 700": 5, "700 to 800": 3, "800 to 900": 2, "over 900": 4}, "percent_of_heat_by_branch": {"1": 15, "2": 17, "3": 17, "4": 13, "5": 7, "6": 4, "7 to 60": 27}, "modes_that_carry_the_most_heat": [{"branch": 3, "at": "q = (1/7, 1/7, 0)", "equivalent_wavevectors": 4, "frequency_cm-1": 164, "speed_km_per_s": 17, "lifetime_ps": 11, "percent_of_heat": 3.0}, {"branch": 3, "at": "q = (0, 1/7, 1/7)", "equivalent_wavevectors": 4, "frequency_cm-1": 187, "speed_km_per_s": 17, "lifetime_ps": 8.2, "percent_of_heat": 2.5}, {"branch": 3, "at": "q = (1/7, 0, 0)", "equivalent_wavevectors": 2, "frequency_cm-1": 158, "speed_km_per_s": 17, "lifetime_ps": 13, "percent_of_heat": 2.2}, {"branch": 3, "at": "q = (0, 0, 1/7)", "equivalent_wavevectors": 2, "frequency_cm-1": 182, "speed_km_per_s": 17, "lifetime_ps": 9.2, "percent_of_heat": 1.9}, {"branch": 4, "at": "q = (1/7, 1/7, 1/7)", "equivalent_wavevectors": 8, "frequency_cm-1": 240, "speed_km_per_s": 16, "lifetime_ps": 4.1, "percent_of_heat": 1.8}, {"branch": 2, "at": "q = (1/7, 1/7, 1/7)", "equivalent_wavevectors": 8, "frequency_cm-1": 160, "speed_km_per_s": 11, "lifetime_ps": 7.8, "percent_of_heat": 1.6}, {"branch": 2, "at": "q = (0, 1/7, 1/7)", "equivalent_wavevectors": 4, "frequency_cm-1": 124, "speed_km_per_s": 11, "lifetime_ps": 13, "percent_of_heat": 1.6}, {"branch": 2, "at": "q = (1/7, 1/7, 0)", "equivalent_wavevectors": 4, "frequency_cm-1": 111, "speed_km_per_s": 11, "lifetime_ps": 12, "percent_of_heat": 1.4}], "heat_capacity_weighted_anharmonic_linewidth_percent_of_frequency": 1.1, "cubic_forces_at_classical_thermal_displacements_percent_of_harmonic": 15, "four_phonon_percent_of_heat_carrying_phonons_scattering": 8, "tunnelling_percent_of_conductivity": 3}, "structure": {"origin_choice": 2, "cell": {"a": 5.414, "b": 6.134, "c": 4.684}, "sites": [["Be", "4e", 0.25, 0.0465, 0.182], ["B", "2a", 0.25, 0.25, 0.5204], ["B", "2b", 0.25, 0.75, 0.5021], ["B", "4f", 0.5017, 0.25, 0.007], ["C", "2a", 0.25, 0.25, 0.8547], ["C", "2b", 0.25, 0.75, 0.1671], ["C", "4f", 0.0071, 0.25, 0.3384]], "relaxed_in": "r²SCAN", "starting_structure": "a calculated one from the Materials Project"}, "ground_state": {"method": "r²SCAN", "program": "dft", "energy_above_hull_meV_per_atom": 12, "magnetic_order": "none"}, "notes_on_the_results": {"notes": ["The conductivity would be 9% higher without four-phonon scattering, and unchanged in the relaxation-time approximation.", "Our own correction for the longest sound waves, which phono3py's mesh samples poorly, gives 10% of the conductivity.", "The grains' walls are taken to scatter every phonon. The conductivity in grains includes 1.5 W/(m K) of tunnelling, which was calculated again with the walls' scattering added to the modes' widths. The values by axis within one grain include tunnelling.", "By the fitted force constants, the lowest optical mode at Γ is 156 cm⁻¹, moving the atoms mostly along a, with 47% of its kinetic energy on C (26% on C3 and 11% on C1) and 45% on B (19% on B3 and 13% on B2); and the lowest mode of the waves that double the cell, at q = (0, 1/2, 0), is 121 cm⁻¹, moving the atoms mostly along a, with 46% of its kinetic energy on C (24% on C3 and 11% on C1), 43% on B (20% on B3 and 12% on B2) and 11% on Be. A mode can be low because its atoms are heavy, so these shares needn't show which atom is held most loosely.", "A separate calculation of its harmonic spectrum, by frozen waves, found no imaginary mode at its own wavevectors.", "The remaining notes are on the crystal's structure and ground state.", "In r²SCAN, a gap as narrow as this crystal's is often half the real one, or less."]}, "run_times": {"this_property": ["Drawing of randomly displaced supercells: 2 s on 4 vCPUs (AMD EPYC).", "r²SCAN single point, 70 runs: from 4 s (60 atoms, 18 k-points) to 47 s (100 atoms, 3×3×3 k-mesh) on 16 vCPUs, summing to 12 min.", "r²SCAN single point, 4 runs: from 3 s to 3 s (both of those: 100 atoms, 12 k-points) on one H100 GPU, summing to 11 s.", "r²SCAN DFPT permittivity and Born charges with their ground state (20 atoms, 160 k-points, 560-point k-mesh for the density and further k-points of its own for the field's response): 52 s on 16 vCPUs (AMD EPYC).", "phono3py and FourPhonon, phonon Boltzmann transport with three-phonon scattering and randomly sampled four-phonon processes, after a fit of force constants to given forces (20 atoms, 343 three-phonon q-points): 4.2 min on 16 vCPUs (Intel Xeon).", "Together these used 4.6 vCPU-hours and 11 s of an H100."]}}